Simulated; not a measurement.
{"film": "Ir", "face": "Ir(111)", "precursor": "Ir(MeCp)(chd)", "co_reactants": ["N2H4"], "abbreviations": {"MeCpH": "1-methylcyclopentadiene, C6H8", "MeCp": "methylcyclopentadienyl, C6H7", "chd": "1,3-cyclohexadiene, C6H8", "C6H6": "benzene, C6H6"}, "about": "A calculated cycle of thermal atomic layer deposition (ALD), in growth on one face of the film itself, so it says nothing of nucleation on another material. Its values are calculated, and use a measurement only where they say so. The precursor and the process may never have been tried, and volatility wasn't calculated. * marks an adsorbed species, (g) a gas and (s) a solid. Formulas show which atoms are joined, and no multiple bonds.", "caveat": "In rev-vdW-DF2's tests of this slab with Cl, CO and an adatom, a finer k-mesh than the energies' moved an energy of adsorption by up to 0.02 eV (1.0%), a wider cell (where the site was the same) by 0.05 eV (2.3%), and more held layers by 0.06 eV (2.9%), where the percentages are of those energies' mean size.", "series": ["Thermal ALD on Ir(111) with N2H4, in which the metal's precursor changes", "Thermal ALD on Ir(111) from Ir(MeCp)(chd), in which the co-reactant changes", "Thermal ALD from Ir(MeCp)(chd) and N2H4, in which the film or its face changes"], "conditions": "Ir(MeCp)(chd) at 10 Pa for 2 s, then N2H4 at 100 Pa for 10 s, each followed by 5 s in vacuum.", "method": {"slab": "The slab was cut from the crystal at rev-vdW-DF2's lattice (a = 3.859 Å), and is 11.1 Å thick, with its lowest 67% of atoms held.", "dft": "Plane-wave PAW DFT in our DFT code. Each adsorbed fragment and each step was calculated alone on a slab about 11 to 14 Å wide. Learned potentials proposed poses and paths, and rev-vdW-DF2 gave the structures and the adsorbates' harmonic vibrations. r²SCAN+rVV10, optB88-vdW and RPBE are single points on those. optB88-vdW is close kin to rev-vdW-DF2, so their agreement shows little. RPBE has no dispersion, and can leave a molecule unbound on those structures, which acts as a false barrier to its landing, so its kinetics means little for bulky precursors.", "network": "The steps were listed by rule: the loss of each ligand, the scissions of small fragments, chosen transfers of H and of ligands, and the ways to volatile products. A step outside that list may be faster. A metal complex or silane that any of our cycles doses is taken only in the pose in which it lands, even where a step makes it on the face. Some have a form that is lower by 0.2 to about 2 eV, so such a step can be far too slow. A larger ligand breaks down only by the one or two routes that a rough search with the learned potential PET-MAD found easiest, and takes H in one order. That choice matters: for one Ru precursor, adding other cycles' carbon fragments cut the growth 7 to 600 times, and the precursor's own deposition thousands of times.", "rates": "Harmonic transition-state theory, on the adsorbates' own modes less a saddle's lowest, with those under 50 cm⁻¹ raised to that, and ideal gases with their full entropy. There's no tunnelling, and equivalent paths count once. Diffusion and a molecule's landing in its adsorbed state are assumed to have no barrier. An atom joins or leaves a solid, with no barrier, as a bare adatom. On a flat face a lone one usually lies well above the solid, so the last ligand may leave more easily at a real step or island. A metal atom can also do so with one of the face's O, as at a kink, and in a further run with one halogen. Either can give etching, which may or may not be real. Where DFT's layers of a compound film's own elements, or of Al or Zn, gather into islands, atoms also pass straight between those and the solids, which can speed etching as well as growth, though a step's values are a lone adatom's. Other atoms first have to leave theirs.", "simulation": "Our own mean-field rate equations, with 15 sites a nm² and nothing fitted to measurements, ran from the clean face for up to 100 cycles. Residues can go on building up for thousands, so even a growth that isn't marked as still changing may later fall, or stop. By-products never return, one with a metal, Si or B but no C or H leaves no faster than its vapour pressure in that functional allows (where it isn't also a reactant, and the calculated solids and 100 Pa of O2 can make it up; RPBE's is often many powers of ten above the others', and can give false etching), and the face keeps its structure. In a cycle, residues stay on top and block the face, and a solid that their chemical potentials favour is only noted. The precursor was also run by itself, on the steps that all its cycles on this face share, and once more with its metal's carbides, nitrides, oxides and phosphides free to grow and one atomic layer of the film within reach. Any carbon of its own can also become graphite, with no barrier, in a third such run, and in no other. In those three its own O, and its N except on a nitride, are crowded as its other fragments are. No other solid has a surface of its own, so the model can miss the growth of an oxide that ends a real window. The cycles ended sooner only where they repeated exactly, or were very slow to integrate. Any others are marked as still changing if their deposit varied by over 5% plus 0.005 atoms a nm² in the last 30, unless they swing. A swing's mean can depend on the time steps. Bare foreign adatoms that are under 1e-20 a site name no solid, unless the face also holds islands of them, or bare carbon chains.", "crowding": "A fragment's binding weakens as in DFT's layers of it, or of one with the same two or more atoms other than H, and steeply beyond the densest, which a small cell can make too sharp for a large ligand. Any other, and NH3, is raised by the layer's spreading pressure times its van der Waals footprint, and if it's volatile by at most its binding. Any attraction in DFT's layers is left out, unless single atoms gather into islands. A gas with a calculated vapour pressure counts as volatile above 1e-4 Pa, a sharp switch that can itself start or stop the growth. Only this cycle's own layers lend their curves, so another cycle on this face may crowd the same fragment differently. A molecule that may lie on top of the layer takes almost no room, so one that evaporates slowly can pile up past a layer. A metal complex's saddle is raised as its reactants are, and any other by the mean of its two sides. There are no hydrogen bonds between unlike species, so NH3 and H2O are hindered too much. In 5678 of our rev-vdW-DF2 calculations of a fragment or a saddle in a layer of another, made after this rule was chosen, the mean rise was 0.52 eV, and 0.80 eV by this rule, whose mean error was 0.50 eV (77% of the rises' mean size). 40% of those layers were of O, CO, Cl or F, and 75% on pure metals. A full layer can jam, since a step's products need their whole size in it, which can give a false lack of growth. Growth can be very sensitive to those sizes: making one residue 7% smaller cut one cycle's a hundredfold, and giving fragments that differ only in H their own sizes, in place of one, moved some onsets by over 200 K, in several functionals alike. The model also assumes that H crowds only H, that bare metal atoms crowd only each other, that a co-reactant's own O, N, halogen, Si, B, Al or Zn species crowd only each other (but for O beside a halide or oxide precursor), and that all the rest crowd each other. In DFT's layers those groups do crowd each other. The assumption stands in for a real layer's defects and for reactions on top of it, so the groups' amounts can add up to more than a real face holds. One further run has a single group. Where a layer was calculated in two cells, and its lone fragment binds more strongly in the wider one than in the narrower, that gain counts as part of the crowding here, also for the fragments that take its curve, and so isn't in the printed steps."}, "checks_against_measurements": ["This model missed our pass mark against published processes (70% of each outcome right, and temperatures within 50 K, better than guessing their median and 75% in order). So did an earlier version, whose cases guided its changes. It ran at its own doses, on flat faces, and is fitted to no case, but wasn't built blind to any. Growth counted, self-limited or not, at any temperature that the paper tried, unless one foreign solid stayed favoured. The figures are rev-vdW-DF2's. Its new cases are too few for a pass. Of 6 processes that grew the metal, it grew it in 3, but all of those are just old cases with one more dose. In 6 that grew an oxide or a nitride, it grew no metal, but nothing else either. For 7 precursors, its temperatures of decomposition were a mean 219 K from the published ones (42% of the absolute temperature; +162 K with its sign), or 120 K (23%; +40 K) if their carbon can become graphite, against 85 K for guessing their median. Many of the published ones are only upper bounds, and one is disputed. On the old cases, which are no test of the changes, it grew the metal in 19 of the 24 that did (RPBE in 4, and rev-vdW-DF2 in 2 if every adsorbate crowds every other), and wrongly in 3 of the 11 that didn't. It was off by 78 K (16%; +58 K) in 18 lowest reported temperatures of growth, against 47 K for guessing, and by 267 K (50%; +255 K) in 8 of decomposition, or 126 K (24%; +37 K) with graphite, against 86 K. Temperatures outside 50 to 650 °C count as those ends, and without graphite 9 of the 15 precursors didn't decompose below 650 °C. Most of the processes that grew the metal burn the ligands of Ru, Rh or Ir, and none confirms the model's growth from a chloride, or of a silicide or an aluminide.", "Against the tabulated enthalpies of 26 whole reactions of 12 precursors (halides, carbonyls and RuO₄), for each molecule of precursor, the mean absolute error was 1.57 eV (47% of the mean size) in rev-vdW-DF2, 1.59 (47%) in r²SCAN+rVV10, 1.94 (57%) in optB88-vdW and 1.76 (52%) in RPBE. Every one was too far uphill in every method, so the methods' spread doesn't show this error. VASP repeated three of them in all but RPBE, and was a further 0.05 to 0.36 eV uphill (2% to 13% of the error). In rev-vdW-DF2, 93 differences between them of over 0.3 eV (5.1 on average) were 15% off, and 95% had the right sign. So rev-vdW-DF2 missed our pass mark (0.5 eV and 15%). For 3 that burn two precursors' ligands, the mean absolute error was 5.53 eV (8.9% of the mean size) in rev-vdW-DF2, 4.46 (7.1%) in r²SCAN+rVV10, 5.67 (9.1%) in optB88-vdW and 4.88 (7.8%) in RPBE. So rev-vdW-DF2 missed our pass mark (the same).", "Against 15 barriers of small molecules on Ru, Rh, Ir and NiAl, derived from measurements (three are those of functionals that match molecular beams, one of them RPBE), the mean absolute error was 0.41 eV (46% of the mean size) in rev-vdW-DF2, 0.50 (55%) in r²SCAN+rVV10, 0.35 (39%) in optB88-vdW and 0.16 (18%) in RPBE. On average rev-vdW-DF2 put the 7 from the gas 0.56 eV (77%) too low, the 5 splittings on the surface 0.29 eV (31%) too low and the 3 recombinations 0.28 eV (22%) too high. In rev-vdW-DF2, 29 differences between them of over 0.2 eV (0.87 on average) were 58% off, and 86% had the right sign. So rev-vdW-DF2 missed our pass mark (0.2 eV and 25%, with differences under 50% off and 85% right in sign). RPBE met it. Trends between faces are barely tested. No measured case had a halogen, a precursor or a large ligand, or was on Mo or a silicide.", "Against 9 binding energies of H, O and small molecules on Ru, Rh and Ir, derived from measurements, the mean absolute error was 0.33 eV (29% of the mean size) in rev-vdW-DF2, 0.49 (43%) in r²SCAN+rVV10, 0.33 (29%) in optB88-vdW and 0.29 (25%) in RPBE. In rev-vdW-DF2, all of them were too strong. RPBE's error is mostly that of NH₃ and two alkanes, which it binds too weakly or not at all. In rev-vdW-DF2, 7 differences between them of over 0.2 eV (0.61 on average) were 25% off, and 100% had the right sign. So rev-vdW-DF2 missed our pass mark (0.2 eV and 25%, with differences under 50% off and 85% right in sign). Trends between faces are barely tested. No measured case had a halogen, a precursor or a large ligand, or was on Mo or a compound."], "this_network": {"fragments": 75, "steps": {"with a saddle": 96, "with an estimated top": 4}, "layers": 13}, "how_steps_are_given": "Each functional's list is the reaction energy and the barrier (electronic, in eV), and log10 of the rate constant per second at 200, 300 and 400 °C. All are for the bare face, and count from reactants that lie apart, so crowding changes them. A rate is the constant times each reactant's coverage, and a landing's is for one site at its dose's pressure. The bonds and the prefactor are rev-vdW-DF2's, and the prefactor goes with the electronic barrier at 300 °C. The lists of fastest steps rank only scissions, chosen transfers and desorption, and not additions or most other reverse steps, which may be faster.", "cycle": {"simulation": "rev-vdW-DF2's at 400 °C", "outcome": "self-limited growth", "its last cycle's balance for each Ir atom, to two figures, without traces but with side reactions, which an endless supply of gas can make huge": "Ir(MeCp)(chd)(g) + 85000 N2H4(g) → Ir(s) + 0.34 C6H6(g) + 4800 NHNH(g) + 10 HCN(g) + 150000 H2(g) + 75000 N2(g) + 9600 NH3(g)", "route": "One closed route along that cycle's net flows, for one unit of Ir. Others run beside it, so its net reaction needn't be the balance.", "net": {"reaction": "Ir(MeCp)(chd)(g) + 6 N2H4(g) → Ir(s) + 12 HCN(g) + 27/2 H2(g)", "electronic energy, and free energy at 200, 300 and 400 °C with each gas at 1 bar, in eV": {"rev-vdW-DF2": [13.57, -2.69, -5.3, -7.96], "r²SCAN+rVV10": [15.53, -0.73, -3.35, -6.0], "optB88-vdW": [12.28, -3.99, -6.6, -9.25], "RPBE": [11.31, -4.96, -7.57, -10.22]}, "agreement": "The functionals agree on the sign at 300 °C, where they differ by up to 4.22 eV, or 74% of its mean size.", "by_other_methods": {"about": "Enthalpy at 298 K, partly from measurement. The gases and the solid's free atoms are in each method, in Gaussians, with rev-vdW-DF2's vibrations. The atoms condense by their elements' measured enthalpies of sublimation (CRC Handbook, 2000), and a compound forms from its elements in rev-vdW-DF2. It has no spin–orbit coupling, whose lowering of a heavy atom would put deposition further downhill. No rate or simulation uses it. Against the tabulated enthalpies of 12 reductions of gaseous halides and oxides by H₂, the mean absolute error was 0.46 eV (20% of the mean size) in ωB97M-V, 0.55 (23%) in ωB97M(2) and 0.35 (15%) in CCSD(T). So ωB97M-V missed our pass mark (0.5 eV and 15%). On the 26 reactions by which the slabs' methods were checked, the mean absolute error was 0.72 eV (21% of the mean size) in ωB97M-V, 0.85 (25%) in ωB97M(2) and 0.32 (9.4%) in CCSD(T). On the 3 that burn ligands, the mean absolute error was 1.68 eV (2.7% of the mean size) in ωB97M-V, 1.68 (2.7%) in ωB97M(2) and 0.32 (2.1%) in CCSD(T) (on the 1 that gave a value). No scored case had Rh or Ir.", "enthalpy_at_25_°C_eV": {"CCSD(T)": 8.17, "ωB97M-V": 9.86, "ωB97M(2)": 9.45}}}, "doses": [{"dose": "Ir(MeCp)(chd)", "sum": "Ir(MeCp)(chd)(g) → Ir(s) + 2 CCHCHCHC* + 9/2 H2(g) + 2 C*", "steps": [{"step": "Ir(MeCp)(chd)(g) → Ir(MeCp)(chd)*", "rev-vdW-DF2": [-1.18, 0.0, 3.6, 3.6, 3.6], "r²SCAN+rVV10": [-1.57, 0.0, 3.6, 3.6, 3.6], "optB88-vdW": [-1.26, 0.0, 3.6, 3.6, 3.6], "RPBE": [0.53, 0.53, -7.6, -6.5, -5.7]}, {"step": "Ir(MeCp)(chd)* → Ir(chd)* + (MeCp)*", "note": "Its top isn't a converged saddle, but is held where a learned potential's was.", "rev-vdW-DF2": [-2.94, 0.32, 9.7, 10.1, 10.4], "r²SCAN+rVV10": [-3.18, 0.25, 10.5, 10.8, 11.0], "optB88-vdW": [-2.81, 0.43, 8.5, 9.1, 9.6], "RPBE": [-2.25, 1.01, 2.3, 4.0, 5.2], "log10_prefactor": 12.9}, {"step": "Ir(chd)* → Ir(cyclo[CH2CHCHCHCHCH])* + H*", "rev-vdW-DF2": [-0.08, 0.57, 8.1, 8.8, 9.4], "r²SCAN+rVV10": [-0.14, 0.59, 7.8, 8.7, 9.2], "optB88-vdW": [-0.04, 0.58, 8.0, 8.8, 9.3], "RPBE": [0.04, 0.87, 4.9, 6.2, 7.2], "bonds_at_the_saddle": "C–H 1.53 Å", "log10_prefactor": 13.9}, {"step": "Ir(cyclo[CH2CHCHCHCHCH])* → Ir* + cyclo[CH2CHCHCHCHCH]*", "rev-vdW-DF2": [0.1, 0.68, 4.5, 5.6, 6.4], "r²SCAN+rVV10": [0.0, 0.62, 5.2, 6.2, 6.9], "optB88-vdW": [0.19, 0.78, 3.5, 4.8, 5.7], "RPBE": [0.91, 1.55, -4.7, -2.0, -0.1], "bonds_at_the_saddle": "Ir–C 2.31 Å", "log10_prefactor": 11.6}, {"step": "cyclo[CH2CHCHCHCHCH]* → C6H6* + H*", "rev-vdW-DF2": [-0.47, 0.44, 9.3, 9.9, 10.4], "r²SCAN+rVV10": [-0.54, 0.41, 9.6, 10.2, 10.6], "optB88-vdW": [-0.41, 0.54, 8.2, 9.0, 9.6], "RPBE": [-0.35, 0.55, 8.1, 9.0, 9.6], "bonds_at_the_saddle": "C–H 1.50 Å", "log10_prefactor": 13.8}, {"step": "(MeCp)* → cyclo[C(CH2)CHCHCHCH]* + H*", "rev-vdW-DF2": [-0.49, 0.51, 9.1, 9.9, 10.4], "r²SCAN+rVV10": [-0.62, 0.43, 9.9, 10.5, 11.0], "optB88-vdW": [-0.43, 0.61, 8.0, 9.0, 9.6], "RPBE": [-0.32, 0.66, 7.5, 8.5, 9.3], "bonds_at_the_saddle": "C–H 1.38 Å", "log10_prefactor": 14.3}, {"step": "cyclo[C(CH2)CHCHCHCH]* → cyclo[C(CH)CHCHCHCH]* + H*", "rev-vdW-DF2": [0.59, 1.1, 2.6, 4.4, 5.7], "r²SCAN+rVV10": [0.54, 1.11, 2.6, 4.4, 5.7], "optB88-vdW": [0.68, 1.21, 1.4, 3.4, 4.9], "RPBE": [0.67, 1.19, 1.7, 3.7, 5.1], "bonds_at_the_saddle": "C–H 1.51 Å", "log10_prefactor": 14.1}, {"step": "C6H6* → cyclo[CCHCHCHCHCH]* + H*", "rev-vdW-DF2": [0.56, 1.2, 2.2, 4.2, 5.7], "r²SCAN+rVV10": [0.47, 1.16, 2.6, 4.5, 5.9], "optB88-vdW": [0.62, 1.29, 1.2, 3.4, 4.9], "RPBE": [0.6, 1.26, 1.6, 3.7, 5.2], "bonds_at_the_saddle": "C–H 1.58 Å", "log10_prefactor": 14.7}, {"step": "cyclo[C(CH)CHCHCHCH]* → cyclo[C(C)CHCHCHCH]* + H*", "rev-vdW-DF2": [0.02, 0.63, 7.7, 8.7, 9.4], "r²SCAN+rVV10": [-0.04, 0.61, 8.0, 8.9, 9.6], "optB88-vdW": [0.08, 0.71, 6.9, 8.0, 8.8], "RPBE": [0.07, 0.69, 7.1, 8.2, 9.0], "bonds_at_the_saddle": "C–H 1.49 Å", "log10_prefactor": 14.3}, {"step": "cyclo[CCHCHCHCHCH]* → cyclo[CCCHCHCHCH]* + H*", "rev-vdW-DF2": [0.26, 1.01, 3.8, 5.6, 6.9], "r²SCAN+rVV10": [0.37, 1.17, 2.1, 4.2, 5.7], "optB88-vdW": [0.09, 0.84, 5.6, 7.1, 8.1], "RPBE": [-0.25, 0.51, 9.1, 10.0, 10.7], "bonds_at_the_saddle": "C–H 1.23 Å", "log10_prefactor": 14.5}, {"step": "cyclo[CCCHCHCHCH]* → CCHCHCHCHC*", "rev-vdW-DF2": [-0.6, 1.0, 3.3, 5.1, 6.3], "r²SCAN+rVV10": [-0.85, 1.04, 2.9, 4.7, 6.0], "optB88-vdW": [-0.36, 1.08, 2.5, 4.4, 5.7], "RPBE": [-0.09, 1.03, 3.0, 4.8, 6.1], "bonds_at_the_saddle": "C–C 1.85 Å", "log10_prefactor": 13.9}, {"step": "cyclo[C(C)CHCHCHCH]* → cyclo[C(C)CCHCHCH]* + H*", "rev-vdW-DF2": [0.34, 0.98, 4.6, 6.3, 7.4], "r²SCAN+rVV10": [0.34, 1.02, 4.2, 5.9, 7.1], "optB88-vdW": [0.28, 0.96, 4.9, 6.5, 7.6], "RPBE": [0.17, 0.84, 6.1, 7.5, 8.5], "bonds_at_the_saddle": "C–H 1.47 Å", "log10_prefactor": 14.9}, {"step": "cyclo[C(C)CCHCHCH]* → CCHCHCHCC*", "rev-vdW-DF2": [-0.29, 0.95, 4.1, 5.8, 7.0], "r²SCAN+rVV10": [-0.3, 1.03, 3.2, 5.1, 6.4], "optB88-vdW": [-0.37, 0.93, 4.3, 6.0, 7.2], "RPBE": [-0.51, 0.8, 5.7, 7.1, 8.2], "bonds_at_the_saddle": "C–C 1.96 Å", "log10_prefactor": 14.2}, {"step": "CCHCHCHCHC* → CCHCHCHCC* + H*", "rev-vdW-DF2": [0.47, 1.58, -1.3, 1.4, 3.4], "r²SCAN+rVV10": [0.55, 1.74, -3.0, 0.0, 2.2], "optB88-vdW": [0.34, 1.5, -0.5, 2.1, 4.0], "RPBE": [0.12, 1.29, 1.7, 4.0, 5.5], "bonds_at_the_saddle": "C–H 1.41 Å", "log10_prefactor": 15.3}, {"step": "CCHCHCHCC* → CCHCHCHC* + C*", "times": "2", "rev-vdW-DF2": [-0.56, 0.9, 4.0, 5.6, 6.7], "r²SCAN+rVV10": [-0.75, 0.92, 3.8, 5.4, 6.6], "optB88-vdW": [-0.4, 1.0, 3.0, 4.8, 6.0], "RPBE": [-0.23, 1.04, 2.5, 4.4, 5.7], "bonds_at_the_saddle": "C–C 1.92 Å", "log10_prefactor": 13.5}, {"step": "2 H* → H2*", "times": "9/2", "rev-vdW-DF2": [0.96, 1.01, 4.0, 6.0, 7.3], "r²SCAN+rVV10": [1.18, 1.19, 2.2, 4.4, 6.0], "optB88-vdW": [0.88, 0.95, 4.7, 6.5, 7.8], "RPBE": [0.77, 0.93, 4.9, 6.7, 7.9], "bonds_at_the_saddle": "H–H 0.76 Å", "log10_prefactor": 14.9}, {"step": "H2* → H2(g)", "times": "9/2", "rev-vdW-DF2": [0.05, 0.05, 11.1, 11.0, 11.0], "r²SCAN+rVV10": [0.06, 0.06, 11.0, 10.9, 10.9], "optB88-vdW": [0.06, 0.06, 11.0, 10.9, 10.9], "RPBE": [-0.02, 0.0, 11.8, 11.6, 11.5], "log10_prefactor": 11.4}, {"step": "Ir* → Ir(s)", "reaction_energy_eV": {"rev-vdW-DF2": -1.83, "r²SCAN+rVV10": -1.93, "optB88-vdW": -1.73, "RPBE": -1.72}}]}, {"dose": "N2H4", "sum": "2 CCHCHCHC* + 6 N2H4(g) + 2 C* → 12 HCN(g) + 9 H2(g)", "steps": [{"step": "CCHCHCHC* → CHCHCHC* + C*", "times": "2", "rev-vdW-DF2": [0.59, 1.66, -4.9, -1.9, 0.2], "r²SCAN+rVV10": [0.45, 1.64, -4.8, -1.8, 0.3], "optB88-vdW": [0.71, 1.67, -5.1, -2.1, 0.1], "RPBE": [0.73, 1.72, -5.6, -2.5, -0.3], "bonds_at_the_saddle": "C–C 2.58 Å", "log10_prefactor": 12.6}, {"step": "CHCHCHC* → CHCHC* + CH*", "times": "2", "rev-vdW-DF2": [-0.22, 0.89, 4.4, 6.0, 7.1], "r²SCAN+rVV10": [-0.3, 0.92, 4.0, 5.7, 6.8], "optB88-vdW": [-0.18, 0.94, 3.8, 5.5, 6.7], "RPBE": [-0.19, 0.93, 3.9, 5.6, 6.7], "bonds_at_the_saddle": "C–C 1.95 Å", "log10_prefactor": 13.7}, {"step": "N2H4(g) → N2H4*", "times": "6", "rev-vdW-DF2": [-1.73, 0.0, 5.2, 5.1, 5.1], "r²SCAN+rVV10": [-1.99, 0.0, 5.2, 5.1, 5.1], "optB88-vdW": [-1.65, 0.0, 5.2, 5.1, 5.1], "RPBE": [-0.74, 0.0, 5.2, 5.1, 5.1]}, {"step": "CHCHC* → CHC* + CH*", "times": "2", "rev-vdW-DF2": [0.0, 1.27, 0.6, 2.9, 4.5], "r²SCAN+rVV10": [-0.08, 1.32, 0.2, 2.5, 4.1], "optB88-vdW": [0.05, 1.3, 0.4, 2.7, 4.3], "RPBE": [0.01, 1.29, 0.5, 2.8, 4.4], "bonds_at_the_saddle": "C–C 2.00 Å", "log10_prefactor": 14.1}, {"step": "N2H4* → NH2NH* + H*", "times": "6", "rev-vdW-DF2": [-0.33, 0.69, 7.1, 8.1, 8.8], "r²SCAN+rVV10": [-0.4, 0.74, 6.6, 7.7, 8.4], "optB88-vdW": [-0.3, 0.71, 6.9, 7.9, 8.6], "RPBE": [-0.24, 0.72, 6.8, 7.8, 8.5], "bonds_at_the_saddle": "N–H 1.47 Å", "log10_prefactor": 14.1}, {"step": "NH2NH* → NH2* + NH*", "times": "6", "rev-vdW-DF2": [-1.06, 0.65, 7.7, 8.7, 9.5], "r²SCAN+rVV10": [-1.12, 0.77, 6.4, 7.7, 8.6], "optB88-vdW": [-1.07, 0.61, 8.1, 9.1, 9.8], "RPBE": [-1.03, 0.63, 7.9, 8.9, 9.7], "bonds_at_the_saddle": "N–N 2.04 Å", "log10_prefactor": 14.5}, {"step": "CHC* → CH* + C*", "times": "2", "rev-vdW-DF2": [-0.72, 0.72, 5.1, 6.4, 7.3], "r²SCAN+rVV10": [-0.79, 0.73, 5.1, 6.4, 7.3], "optB88-vdW": [-0.68, 0.74, 5.0, 6.3, 7.2], "RPBE": [-0.65, 0.76, 4.8, 6.1, 7.1], "bonds_at_the_saddle": "C–C 2.29 Å", "log10_prefactor": 12.8}, {"step": "NH2* → NH* + H*", "times": "6", "rev-vdW-DF2": [-0.21, 1.04, 3.8, 5.5, 6.6], "r²SCAN+rVV10": [-0.25, 1.05, 3.7, 5.4, 6.6], "optB88-vdW": [-0.19, 1.1, 3.2, 5.0, 6.2], "RPBE": [-0.15, 1.13, 2.9, 4.7, 6.0], "bonds_at_the_saddle": "N–H 1.36 Å", "log10_prefactor": 14.6}, {"step": "CH* → C* + H*", "times": "6", "rev-vdW-DF2": [0.47, 1.1, 2.6, 4.5, 5.8], "r²SCAN+rVV10": [0.37, 1.05, 3.2, 4.9, 6.2], "optB88-vdW": [0.5, 1.17, 1.9, 3.9, 5.3], "RPBE": [0.54, 1.17, 1.9, 3.9, 5.3], "bonds_at_the_saddle": "C–H 1.53 Å", "log10_prefactor": 14.2}, {"step": "NH* → H* + N*", "times": "12", "rev-vdW-DF2": [0.21, 1.19, 2.1, 4.1, 5.5], "r²SCAN+rVV10": [0.14, 1.21, 2.0, 4.0, 5.4], "optB88-vdW": [0.23, 1.24, 1.6, 3.7, 5.1], "RPBE": [0.23, 1.2, 2.1, 4.1, 5.5], "bonds_at_the_saddle": "N–H 1.41 Å", "log10_prefactor": 14.6}, {"step": "C* + N* → CN*", "times": "12", "rev-vdW-DF2": [0.52, 2.03, -7.8, -4.0, -1.4], "r²SCAN+rVV10": [0.6, 2.18, -9.3, -5.3, -2.5], "optB88-vdW": [0.37, 2.03, -7.7, -4.0, -1.4], "RPBE": [0.28, 1.96, -7.0, -3.4, -0.8], "bonds_at_the_saddle": "C–N 1.79 Å", "log10_prefactor": 13.8}, {"step": "CN* + H* → HCN*", "times": "12", "rev-vdW-DF2": [-0.1, 0.95, 2.7, 4.4, 5.6], "r²SCAN+rVV10": [0.01, 1.07, 1.4, 3.3, 4.7], "optB88-vdW": [-0.05, 1.04, 1.8, 3.6, 4.9], "RPBE": [-0.02, 1.02, 2.0, 3.8, 5.1], "bonds_at_the_saddle": "C–H 1.32 Å", "log10_prefactor": 12.8}, {"step": "HCN* → HCN(g)", "times": "12", "rev-vdW-DF2": [1.42, 1.42, 2.4, 5.0, 6.7], "r²SCAN+rVV10": [1.67, 1.67, -0.2, 2.8, 4.9], "optB88-vdW": [1.27, 1.27, 3.9, 6.2, 7.8], "RPBE": [0.67, 0.67, 10.3, 11.5, 12.3], "log10_prefactor": 17.4}, {"step": "2 H* → H2*", "times": "9", "values": "as above"}, {"step": "H2* → H2(g)", "times": "9", "values": "as above"}]}]}, "competing_reactions": {"fastest_steps_of_each_reactant_and_ligand": {"Ir(MeCp)(chd)*": [{"step": "Ir(MeCp)(chd)* → Ir(chd)* + (MeCp)*", "values": "as above"}, {"step": "Ir(MeCp)(chd)* → Ir(cyclo[CH2CHCHCHCHCH])(MeCp)* + H*", "rev-vdW-DF2": [-2.83, 0.49, 8.9, 9.8, 10.4], "r²SCAN+rVV10": [-3.16, 0.63, 7.4, 8.5, 9.3], "optB88-vdW": [-2.6, 0.49, 9.0, 9.8, 10.4], "RPBE": [-1.2, 0.03, 13.0, 13.1, 13.1], "bonds_at_the_saddle": "C–H 1.60 Å", "log10_prefactor": 14.1}, {"step": "Ir(MeCp)(chd)* → Ir(cyclo[C(CH2)CHCHCHCH])(chd)* + H*", "rev-vdW-DF2": [-2.82, 0.6, 7.7, 8.8, 9.5], "r²SCAN+rVV10": [-3.1, 0.62, 7.5, 8.6, 9.3], "optB88-vdW": [-2.63, 0.71, 6.6, 7.8, 8.7], "RPBE": [-1.71, 0.58, 8.0, 9.0, 9.7], "bonds_at_the_saddle": "C–H 1.44 Å", "log10_prefactor": 14.1}, {"step": "Ir(MeCp)(chd)* → Ir(MeCp)(chd)(g)", "rev-vdW-DF2": [1.18, 1.18, 5.9, 8.1, 9.6], "r²SCAN+rVV10": [1.57, 1.57, 1.8, 4.6, 6.6], "optB88-vdW": [1.26, 1.26, 5.0, 7.3, 8.9], "RPBE": [-0.53, 0.0, 13.0, 13.1, 13.1], "log10_prefactor": 18.5}], "N2H4*": [{"step": "N2H4* → 2 NH2*", "rev-vdW-DF2": [-1.17, 0.23, 11.1, 11.4, 11.6], "r²SCAN+rVV10": [-1.27, 0.32, 10.1, 10.6, 10.9], "optB88-vdW": [-1.18, 0.18, 11.5, 11.8, 12.0], "RPBE": [-1.12, 0.2, 11.4, 11.6, 11.8], "bonds_at_the_saddle": "N–N 1.89 Å", "log10_prefactor": 13.4}, {"step": "N2H4* → NH2NH* + H*", "values": "as above"}, {"step": "N2H4* → N2H4(g)", "rev-vdW-DF2": [1.73, 1.73, -0.2, 2.8, 4.9], "r²SCAN+rVV10": [1.99, 1.99, -3.1, 0.4, 2.9], "optB88-vdW": [1.65, 1.65, 0.6, 3.5, 5.4], "RPBE": [0.74, 0.74, 10.3, 11.4, 12.2], "log10_prefactor": 18.0}], "(MeCp)*": [{"step": "(MeCp)* → cyclo[C(CH2)CHCHCHCH]* + H*", "values": "as above"}], "chd*": [{"step": "chd* → cyclo[CH2CHCHCHCHCH]* + H*", "rev-vdW-DF2": [-0.48, 0.44, 9.2, 9.8, 10.3], "r²SCAN+rVV10": [-0.6, 0.4, 9.6, 10.2, 10.6], "optB88-vdW": [-0.42, 0.53, 8.2, 9.0, 9.6], "RPBE": [-0.35, 0.56, 7.9, 8.8, 9.4], "bonds_at_the_saddle": "C–H 1.48 Å", "log10_prefactor": 13.7}, {"step": "chd* → chd(g)", "rev-vdW-DF2": [2.53, 2.53, -7.9, -3.2, 0.0], "r²SCAN+rVV10": [2.96, 2.96, -12.5, -7.0, -3.3], "optB88-vdW": [2.38, 2.38, -6.3, -1.9, 1.1], "RPBE": [0.81, 0.81, 10.5, 11.9, 12.9], "log10_prefactor": 19.0}]}, "the_precursor_alone": {"about": "One dose and purge of the precursor on the clean face at 400 °C, in rev-vdW-DF2's simulation.", "gases_given_off_less_taken_up_per_nm2": {"H2(g)": 6.2, "Ir(MeCp)(chd)(g)": -1.7, "C6H6(g)": 0.55}, "left_on_each_nm2": {"CCHCHCHC*": 2.6, "CCHCHC*": 0.82, "C*": 0.56}, "one_of_its_routes": "Ir(MeCp)(chd)(g) → Ir(s) + C6H6(g) + CCHCHCHC* + 3 H2(g) + C*", "steps": [{"step": "Ir(MeCp)(chd)(g) → Ir(MeCp)(chd)*", "values": "as above"}, {"step": "Ir(MeCp)(chd)* → Ir(chd)* + (MeCp)*", "values": "as above"}, {"step": "Ir(chd)* → Ir(cyclo[CH2CHCHCHCHCH])* + H*", "values": "as above"}, {"step": "Ir(cyclo[CH2CHCHCHCHCH])* → Ir* + cyclo[CH2CHCHCHCHCH]*", "values": "as above"}, {"step": "cyclo[CH2CHCHCHCHCH]* → C6H6* + H*", "values": "as above"}, {"step": "(MeCp)* → cyclo[C(CH2)CHCHCHCH]* + H*", "values": "as above"}, {"step": "cyclo[C(CH2)CHCHCHCH]* → cyclo[C(CH)CHCHCHCH]* + H*", "values": "as above"}, {"step": "C6H6* → C6H6(g)", "rev-vdW-DF2": [2.29, 2.29, -6.0, -1.8, 1.1], "r²SCAN+rVV10": [2.73, 2.73, -10.8, -5.8, -2.3], "optB88-vdW": [2.04, 2.04, -3.4, 0.3, 2.9], "RPBE": [0.5, 0.5, 13.0, 13.1, 13.1], "log10_prefactor": 18.3}, {"step": "cyclo[C(CH)CHCHCHCH]* → cyclo[C(C)CHCHCHCH]* + H*", "values": "as above"}, {"step": "cyclo[C(C)CHCHCHCH]* → cyclo[C(C)CCHCHCH]* + H*", "values": "as above"}, {"step": "cyclo[C(C)CCHCHCH]* → CCHCHCHCC*", "values": "as above"}, {"step": "CCHCHCHCC* → CCHCHCHC* + C*", "values": "as above"}, {"step": "2 H* → H2*", "times": "3", "values": "as above"}, {"step": "H2* → H2(g)", "times": "3", "values": "as above"}, {"step": "Ir* → Ir(s)", "values": "as above"}]}, "by_thermodynamics": {"about": "Each reactant's most favourable overall reaction by itself or with the film, whatever its rate, among the calculated solids and this network's gases, by rev-vdW-DF2's free energy at 300 °C.", "Ir(MeCp)(chd)": {"reaction": "Ir(MeCp)(chd)(g) → Ir(s) + 33/4 C(s) + 15/4 CH4(g)", "electronic energy, and free energy at 200, 300 and 400 °C with each gas at 1 bar, in eV": {"rev-vdW-DF2": [-5.45, -7.22, -7.55, -7.87], "r²SCAN+rVV10": [-5.63, -7.41, -7.73, -8.05], "optB88-vdW": [-5.64, -7.41, -7.74, -8.06], "RPBE": [-4.45, -6.23, -6.56, -6.87]}, "agreement": "The functionals agree on the sign at 300 °C, where they differ by up to 1.18 eV, or 16% of its mean size."}, "N2H4": {"reaction": "N2H4(g) → 2 H2(g) + N2(g)", "electronic energy, and free energy at 200, 300 and 400 °C with each gas at 1 bar, in eV": {"rev-vdW-DF2": [-0.21, -1.88, -2.13, -2.38], "r²SCAN+rVV10": [-0.06, -1.73, -1.98, -2.23], "optB88-vdW": [-0.34, -2.0, -2.25, -2.51], "RPBE": [-0.4, -2.07, -2.32, -2.57]}, "agreement": "The functionals agree on the sign at 300 °C, where they differ by up to 0.34 eV, or 16% of its mean size."}}, "decomposition_in_the_gas": {"method": "Single points in Gaussian bases in our DFT code, on PBE0-D3(BJ) structures, for the single steps that a search with the learned potential OrbMol-v2 found likeliest. Saddles have transition-state theory's rates, and bonds that break without one a ceiling, from rejoining at every collision. The rates are for 10 Pa of the vapour in 100 Pa of N2, and are forward ones alone, so less is lost where the products rejoin. Surfaces, chains and routes of several steps aren't counted, and can be far faster. Against 5 measured rates of silanes' and aluminium alkyls' eliminations at high pressure, the rates were off by a mean factor of 18.1 in ωB97M-V, 19.8 in PBE0-D3(BJ) and 86.0 in r²SCAN-D4. As free-energy barriers, in ωB97M-V, 8 differences between them of over 0.2 eV (0.68 on average) were 29% off, and 100% had the right sign. So ωB97M-V missed our pass mark (tenfold, with differences under 50% off and 85% right in sign). No transition metal's rate was checked, nor the slowing at low pressure. These rates aren't in the simulation.", "Ir(MeCp)(chd)": {"fastest_at_400_°C": "Ir(MeCp)(chd) → IrH(chd) + cyclo[C(CH2)CHCHCHCH]", "doubts": ["A cyclic diene can pass its hydrogens to the metal and on to another ligand, or lose them as H2, in several steps, which the total lacks."], "log10 of a ceiling on the calculated channels' forward rate per second at 200, 300 and 400 °C": {"ωB97M-V": [-22.2, -14.9, -9.7], "PBE0-D3(BJ)": [-22.1, -14.8, -9.7], "r²SCAN-D4": [-19.7, -12.8, -7.9], "ωB97M(2)": [-24.3, -16.7, -11.3], "CCSD(T)": [-21.0, -13.8, -8.8]}}, "N2H4": {"fastest_at_400_°C": "N2H4 → 2 NH2", "doubts": ["The total lacks N2H4 → NHNH + H2, which has no rate but may be faster."], "log10 of a ceiling on the calculated channels' forward rate per second at 200, 300 and 400 °C": {"ωB97M-V": [-16.7, -11.6, -8.0], "PBE0-D3(BJ)": [-16.1, -11.1, -7.6], "r²SCAN-D4": [-13.5, -9.0, -5.9], "ωB97M(2)": [-16.8, -11.7, -8.1], "CCSD(T)": [-15.6, -10.7, -7.3]}}}}, "simulated_growth": {"about": "Simulated every 25 °C. Growth is the metal's atoms a nm² in the last cycle, and counts from 0.15. It's unlimited, as in chemical vapour deposition, if it's over 30 or if a dose of the precursor by itself still deposits over a quarter as much after 200 to 1,900 s of it, on the shared steps, which lack any traps or routes that this cycle's add. That deposit may then still be changing, by tenfold or more. What one reactant deposits otherwise is named at about that share, and etching is a net loss of the metal. Such rates assume an endless supply of gas. Self-limited growth needn't be saturated, since the cycle may clear the residues that stop a reactant by itself. A window is where growth is self-limited, the metal's share of the deposit is within 9 at.% of the film's, the precursor doesn't go on depositing with its residues, and no foreign solid is named. One is named only if it's favoured at the end of every dose (in unlimited growth, of the precursor's), among the elements and the incomplete set of compounds, nearly all binary, that were calculated. The face also has to hold over one atom a nm² of each of its foreign elements, even if only in whole ligands, so a solid may be favoured within a window too. Of several, the one that gains most for each of its atoms is named, though another may be more stable. Wherever growth passed those tests as self-limited, up to five cycles were also run with the precursor's dose 100 times as long, and likewise with that of any co-reactant with Al or Zn. The precursor's part of a deposit is its metal, and that co-reactant's is all the rest. Unless that part was then under 4.5 atoms a nm², or under 7.5 times the usual growth, whole runs followed with the dose 10 and 100 times as long, and one that swings gives its mean. A rise from one length to the next is steep if each usual dose's length adds over 0.15 atoms a nm², and over a quarter of the usual growth. Growth doesn't count as self-limited where that part passes 45 atoms a nm² (80 for the precursor on a metal, with a co-reactant of Si or B, or with one of Al or Zn where the precursor alone deposits under 0.15) with or after a steep rise, even if it then levels off. Where the hundredfold dose gave under 45, but over 13.5 and over 22.5 times the usual growth, a dose 1,000 times as long was run too, which counts only if its own rise is steep. All those runs start from the clean face, which a longer dose can poison sooner, so a rise can be missed. The amounts are given up to 400 °C, and not for the further runs. All four functionals put every checked deposition from a halide, a carbonyl or RuO4 too far uphill, by about half of its enthalpy's mean size, so a lack of growth, or etching, may be false even where they agree.", "doubt": "The precursor's carbon has no sink in the model's main runs, so any that stays shuts the face, and limits the growth by assumption. A lack of deposition by the precursor alone, or a window's upper end, is therefore no sign that it's stable. In the other limit, if its carbon can also become graphite with no barrier, which may be too easy, the precursor alone first goes on depositing at 425 °C in rev-vdW-DF2. Only bare C atoms and chains become graphite, so any other fragments can jam the face, and delay that by over 100 K. Near or below the simulated amounts of NH*, DFT's layers rebuild the face or react, so their saturation is unsure, and a real face may go on reacting. Whether rev-vdW-DF2 has a window rests on which adsorbates are assumed to crowd each other.", "rev-vdW-DF2": {"outcomes": {"50 to 300 °C": "no growth of Ir, with solid C favoured", "325 to 350 °C": "self-limited growth, with solid C favoured", "375 to 650 °C": "self-limited growth"}, "°C": [100, 150, 200, 250, 300, 350, 400], "Ir in a cycle": [0, 0, 0, 0, 0, 0.9, 1.8], "Ir from the precursor alone, with no sink for its carbon": [0, 0, 0, 0, 0, 0, 0], "Ir from the precursor alone, if its residues can form solids, and its carbon graphite, with no barrier": [0, 0, 0, 0, 0, 0, 0], "C left in broken ligands by its first dose": [15, 14, 15, 15, 17, 18, 17], "at_300_°C_where_the_cycles_give_no_growth": {"left_on_each_nm2": {"N*": 5.9, "CCHCHCHC*": 3.8, "CCHCHC*": 0.15}, "most_limiting_step": "Ir(MeCp)(chd)* → Ir(chd)* + (MeCp)*, in the dose and purge of Ir(MeCp)(chd). Its barrier on the bare face is 0.32 eV. Made ten times faster both ways, it raises the growth a few cycles later from 0.00095 to 0.0065, the most of 33 tried that pile up no residue. Over the last 20 of 200 more cycles the mean growth is 0.0016 with that haste, and 0.00092 without."}}, "r²SCAN+rVV10": {"outcomes": {"50 °C": "no growth of Ir", "75 to 375 °C": "no growth of Ir, with solid C favoured", "400 to 650 °C": "self-limited growth"}, "°C": [100, 150, 200, 250, 300, 350, 400], "Ir in a cycle": [0, 0, 0, 0, 0, 0, 1.8], "Ir from the precursor alone, with no sink for its carbon": [0, 0, 0, 0, 0, 0, 0], "Ir from the precursor alone, if its residues can form solids, and its carbon graphite, with no barrier": [0, 0, 0, 0, 0, 0, 0], "still_changing_in_the_last_cycle": "150 °C", "C left in broken ligands by its first dose": [15, 16, 16, 16, 18, 19, 19], "at_375_°C_where_the_cycles_give_no_growth": {"left_on_each_nm2": {"N*": 5.6, "CCHCHCHC*": 3.2, "CCHCHC*": 0.74, "CN*": 0.082}, "most_limiting_step": "C* + N* → CN*, in the dose and purge of N2H4. Its barrier on the bare face is 2.18 eV. Made ten times faster both ways, it raises the growth a few cycles later from 0.059 to 1.8, the most of 47 tried that pile up no residue. Over the last 20 of 200 more cycles the mean growth is 1.8 with that haste, and 0.059 without."}}, "optB88-vdW": {"outcomes": {"50 to 300 °C": "no growth of Ir, with solid C favoured", "325 to 375 °C": "self-limited growth, with solid C favoured", "400 to 650 °C": "self-limited growth"}, "°C": [100, 150, 200, 250, 300, 350, 400], "Ir in a cycle": [0, 0, 0, 0, 0.037, 0.8, 2.2], "Ir from the precursor alone, with no sink for its carbon": [0.018, 0, 0, 0, 0, 0, 0], "Ir from the precursor alone, if its residues can form solids, and its carbon graphite, with no barrier": [0.025, 0, 0, 0, 0, 0, 1.5], "C left in broken ligands by its first dose": [13, 16, 16, 17, 18, 19, 18], "at_300_°C_where_the_cycles_give_no_growth": {"left_on_each_nm2": {"N*": 5.7, "CCHCHCHC*": 3.8, "CN*": 0.088}, "most_limiting_step": "CCHCHCHC* → CHCHCHC* + C*, in the dose and purge of N2H4. Its barrier on the bare face is 1.67 eV. Made ten times faster both ways, it raises the growth a few cycles later from 0.037 to 0.092, the most of 43 tried that pile up no residue. Over the last 20 of 200 more cycles the mean growth is 0.14 with that haste, and 0.037 without."}}, "RPBE": {"outcomes": {"50 to 650 °C": "no growth of Ir"}, "°C": [100, 150, 200, 250, 300, 350, 400], "Ir in a cycle": [0, 0, 0, 0, 0, 0, 0], "Ir from the precursor alone, with no sink for its carbon": [0, 0, 0, 0, 0, 0, 0], "Ir from the precursor alone, if its residues can form solids, and its carbon graphite, with no barrier": [0, 0, 0, 0, 0, 0, 0], "C left in broken ligands by its first dose": [0, 0, 0, 0, 0, 0, 0], "at_400_°C_where_the_cycles_give_no_growth": {"left_on_each_nm2": {"N*": 3.9}, "most_limiting_step": "Ir(MeCp)(chd)(g) → Ir(MeCp)(chd)*, in the dose and purge of Ir(MeCp)(chd). Its barrier on the bare face is 0.53 eV. Made ten times faster both ways, it raises the growth a few cycles later from 3e-05 to 5.4e-05, the most of 41 tried that pile up no residue. Over the last 20 of 200 more cycles the mean growth is 5.4e-05 with that haste, and 3e-05 without."}}, "rev-vdW-DF2, if every adsorbate crowds every other": {"50 to 100 °C": "no growth of Ir", "125 to 425 °C": "no growth of Ir, with solid C favoured", "450 to 525 °C": "self-limited growth, with solid C favoured", "550 to 650 °C": "self-limited growth"}}, "one_simulated_cycle": {"about": "Cycle 3 of rev-vdW-DF2's simulation at 400 °C, on each nm². Only the largest amounts are given.", "doses": [{"dose": "Ir(MeCp)(chd)", "gases_given_off_less_taken_up": {"H2(g)": 6.4, "Ir(MeCp)(chd)(g)": -1.8, "HCN(g)": 1.3, "C6H6(g)": 0.62}, "left_after_its_purge": {"N*": 3.0, "CCHCHCHC*": 2.6, "CCHCHC*": 0.84, "C*": 0.54}}, {"dose": "N2H4", "gases_given_off_less_taken_up": {"H2(g)": 270000, "N2H4(g)": -150000, "N2(g)": 140000, "NH3(g)": 18000, "NHNH(g)": 8800, "HCN(g)": 17}, "left_after_its_purge": {"N*": 4.4}}]}, "simulated_window_up_to_400_°C": {"rev-vdW-DF2": "375 to 400 °C", "r²SCAN+rVV10": "400 °C", "optB88-vdW": "400 °C", "RPBE": "none", "agreement": "The functionals disagree on whether there is one.", "rev-vdW-DF2, if every adsorbate crowds every other": "none", "what the precursor's own deposition leaves of each window if its carbon can also become graphite with no barrier": {"rev-vdW-DF2": "375 to 400 °C", "r²SCAN+rVV10": "400 °C", "optB88-vdW": "none"}, "caveat": "Within rev-vdW-DF2's window, a long dose of the precursor by itself favours solid C. It might go on decomposing on that solid, which the model can't show, so a real window may end far lower.", "solids_within_a_cycle": "At 400 °C rev-vdW-DF2 favours solid C after Ir(MeCp)(chd), by 0.67 eV an atom. The model keeps such atoms on top, for another dose to remove, so a real film may be less pure, or that solid.", "self-limited growth, without the window's other conditions": {"rev-vdW-DF2": "325 to 400 °C", "r²SCAN+rVV10": "400 °C", "optB88-vdW": "325 to 400 °C", "RPBE": "none"}}}